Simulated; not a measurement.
{"defect": "Sb in place of Si", "passivant": "H", "place": "3.1 Å into the 4H-SiC from interface 1, the Si face, (0001), of 4H-SiC under nitrided SiO₂", "stack": "nitrided SiO₂ on the polar faces of 4H-SiC", "series": ["H beside an impurity on one Si site of 4H-SiC (at Si136) in a stack of nitrided SiO₂ on the polar faces of 4H-SiC, by the impurity"], "model": "The clean cell has 283 atoms and is 11.1 × 11.1 Å in the plane. It repeats 15 Å of 4H-SiC and 12 Å of amorphous SiO₂, with no vacuum. In the plane the 4H-SiC has r²SCAN's lattice constant (a = 3.078 Å). The film is one small, fully bonded network of about 2.3 g/cm³, which stands in for the glass. It has five N atoms near interface 1, but its band edges and permittivity are taken as the pure oxide's. Interface 1 has six Si–O and five Si–N bonds to the film, with one C adatom on three Si. Interface 2 has three C–Si and three C–O bonds to the film, with eight threefold N atoms in place of C. The cell is one of 48 networks that were annealed by switching bonds under a model of springs, with three H atoms on chosen sorts of site. The learned potential PET-MAD relaxed the lowest, and r²SCAN chose among eight for a low energy, a clean gap, a small field in the channel and a usual density. The cell was aged until 47 anneals and pushes with PET-MAD proposed nothing that r²SCAN put 0.01 eV lower. r²SCAN then relaxed its atoms and its period. A real interface has many local structures, and this is only one.", "method": "Plane-wave PAW DFT in our DFT code, with waves that fade out about a cutoff of 510 eV and end at 561, the one k-point (¼, ¼, ¼) and 0.01 eV of Gaussian smearing. The meta-GGA r²SCAN and the screened hybrid HSE06 each relaxed all the atoms, at a fixed lattice. The learned potential PET-MAD, which knows no charge, relaxed 50 starts of the bare defect and 132 with the passivant, and proposed their forms. Rough neutral single points, and then the relaxed states' orbitals, suggested which charges could be stable with the Fermi level between about -0.2 and 3.4 eV on HSE06's scale below. No charge past ±4 was tried, nor past ±2 in a cell that differs from the clean one only by an O atom or an added H. r²SCAN relaxed the likeliest forms, and any that were built by rule, with the charge +3, +2, +1, 0, −1, −2 or −3 when bare and +2, +1, 0, −1 or −2 with the passivant. In each charge that the bare defect or the passivated one held, it also relaxed any new form among the lowest two that another learned potential found from those forms and 32 or more distortions. For the bare and the passivated defect that search had two rounds, whose starts and forms are counted together, repeats included. The second had more and other distortions, and handed up to twice as many forms to r²SCAN. Since the first binding energies suggested that the two cells had settled differently, each was then also started from the other's stable states, with the passivant taken out or put in as ions. HSE06 relaxed the lowest of them, and further starts. Each charge's lowest state was then solved again with a free spin and a search for lower electronic states. A charge counts only if it stays at the defect, and its periodic images are removed by this study's own solution of Komsa and Pasquarello's model for layered dielectrics. The single points are only of the charges that HSE06 holds. So small a cell can't show a shallow level. A layer's band edges are calculated apart, in the same functional on a k-mesh, and lined up by the potential at its inner atoms. They are the bulk material's, and lack a thin layer's confinement, though a monolayer's are those of the lone sheet. A crystal's have r²SCAN's shift from spin–orbit coupling, which nothing else has, and a glass's lie in the tails of its bands. No energy has vibrations or temperature.", "known_errors": "Against 10 measured activation energies of H₂'s reaction with dangling bonds and of the H's loss, with zero-point terms, HSE06 was 0.35 eV off on average (16% of their size). That missed our marks, but beat predicting no change between like cases. The others' mean misses were: HISS 0.36 eV (17%), r²SCAN 0.39 eV (18%). At the Si and Ge of a channel, its barriers counted from H₂ in the gas were on average 0.33 eV too low (21%), and its energies to free an H atom 0.48 eV too high (18%). Some of the measured barriers count from H₂ dissolved in the oxide, which could move that first error by 0.1 eV (6%) either way. Those are all in Si, SiGe, SiC or SiO₂, and no other material's, passivant's or step's energy was checked. r²SCAN's anharmonic X–H stretches were on average 2.6% from 12 measured ones, some of them on free surfaces. That failed our check, as it did no better between like cases than predicting no change. Against 10 measured levels of dangling bonds at Si and SiC under SiO₂, HSE06 was 0.58 eV off on average (28% of the gap). That failed our check, as it did no better between like cases than predicting no change. On Si its +1/0 levels were on average 0.31 eV too low (28%), and its 0/−1 levels 0.13 eV too high (12%). On SiC those of a C adatom over a second-layer C, which may not be the measured centre, were 2.01 eV too high (62%). On the hollow site, which was tried afterwards, its +1/0 level was 0.43 eV too low (13%), and its 0/−1 level 0.92 eV too high (28%). Against 46 measured levels of main-group defects in bulk crystals, placed in the middle of such stacks' channels, HSE06 gave a value for 43, and was 0.13 eV off on average (7% of the gap). That missed our marks, but beat predicting no change between like cases. Against 24 measured levels of transition metals placed likewise, HSE06 was 0.18 eV off on average (13% of the gap). That passed our check. Against 9 measured levels in insulators, which are less surely assigned, HSE06 gave a value for 7, and was 0.54 eV off on average (8% of the insulator's calculated gap), mostly too low. That missed our marks, but beat predicting no change between like cases. Against 36 measured valence offsets at insulators, HSE06 was 0.73 eV off on average (36% of their size), mostly too low. That missed our marks, but beat predicting no change between like cases. HSE06's isotropic hyperfine couplings were a median of 22% from 9 measured ones. That missed our marks, but beat predicting no change between like cases. A 4×4 k-mesh moved r²SCAN's formation energies of seven defects by up to 0.03 eV (about 1%) in a stack on Si that is 12 Å wide, and a Si vacancy's by 0.18 eV (about 5%) in one of 11 Å. The search for forms had one round unless the method says two, and it can miss a lower one, above all in a glass. After one round, a harder search put some charge over 0.1 eV lower in r²SCAN in 18 of 70 random defects, by 0.55 eV on average (19% of those formation energies) and up to 1.3. After two, a third round did so in 8 of 50 others, by 0.47 eV on average (23% of those formation energies) and up to 1.0. A state with fewer than two unpaired electrons had our DFT code's light search for lower electronic states, and its standard one lowered none of 180 such states. In 139 defects, VASP's r²SCAN levels on the same structures differed by 0.02 eV on average (0.8% of the first layer's HSE06 gap). In 73 cases drawn at random, a wider search from another seed found a passivated form over 0.1 eV lower in r²SCAN for 21, by up to 3.44 eV (74% of its binding energy). In 69 cases, VASP's r²SCAN binding energy on the same structures differed by 0.03 eV on average (0.5%).", "notes": ["The lone interstitial: In HSE06's charge +1 it brings the new bonds Si106–H284 and C121–H284. In HSE06's charge −1 it brings the new bonds Si76–H284, Si81–H284, Si87–H284 and Si116–H284.", "With the passivant: In charge +2 it lies 1.2 Å into the 4H-SiC from interface 1, the Si face, (0001), of 4H-SiC under nitrided SiO₂.", "With the passivant: In charge +1 it lies 1.2 Å into the 4H-SiC from interface 1, the Si face, (0001), of 4H-SiC under nitrided SiO₂.", "With the passivant: In charge 0 it lies 1.2 Å into the 4H-SiC from interface 1, the Si face, (0001), of 4H-SiC under nitrided SiO₂.", "The interstitial H that some binding energies count from isn't at the named place in every charge. In HSE06 its charge −1 lies 7.1 Å into the 4H-SiC."], "conventions": "Edges, levels and orbitals count from each functional's own valence edge of 4H-SiC, where that layer comes nearest to the bare defect, though a lone interstitial inside that layer counts from the edge at its own place. A built-in field makes that edge vary with depth, which moves any energy that changes the charge. A binding energy is what it takes to remove the passivant, and a reaction energy is negative where passivation gives energy off. An energy at an edge or at mid-gap has the Fermi level there in 4H-SiC, and each defect in its lowest held charge. Atoms keep their numbers in the clean stack, added ones follow those, and z runs across the layers. Each near atom is at its periodic image nearest the defect, so a bond may cross the cell's edge. An IAO charge is an atom's charge in our DFT code's intrinsic atomic orbitals.", "band_edges_eV": {"HSE06": {"4H-SiC": {"valence": 0.0, "conduction": 3.13}, "amorphous SiO₂": {"valence": -2.52, "conduction": 4.95}}, "HISS": {"4H-SiC": {"valence": 0.0, "conduction": 3.67}, "amorphous SiO₂": {"valence": -2.9, "conduction": 5.64}}, "TASK": {"4H-SiC": {"valence": 0.0, "conduction": 2.96}, "amorphous SiO₂": {"valence": -2.35, "conduction": 6.15}}, "r²SCAN": {"4H-SiC": {"valence": 0.0, "conduction": 2.6}, "amorphous SiO₂": {"valence": -2.09, "conduction": 4.27}}, "G₀W₀ from HSE06, in the bulk crystal, on HSE06's scale, with no like correction to the defect's levels": {"known_error": "G₀W₀'s edges aren't shown to be better than the hybrids'. It has no vertex terms or vibrations, its gap of Si is 1.41 eV, or 26% over the 1.12 measured at room temperature, and a start from r²SCAN made seven crystals' gaps 6 to 15% narrower.", "4H-SiC": {"valence": -0.68, "conduction": 3.01}}}, "binding_energy_eV": {"against a free H atom": {"with both in charge +1": {"HSE06": 1.71, "HISS": 1.88, "r²SCAN": 1.92}, "with both in charge 0": {"HSE06": 3.65, "HISS": 3.78, "r²SCAN": 3.7}, "at the valence edge": {"HSE06": 2.88, "HISS": 3.32, "r²SCAN": 2.57}, "at mid-gap": {"HSE06": 2.25, "HISS": 2.18, "r²SCAN": 2.57}, "at the conduction edge": {"HSE06": 3.58, "HISS": 3.65, "r²SCAN": 3.7}}, "against interstitial H, as found at one place 4.9 Å into the 4H-SiC": {"at the valence edge, where HSE06 gives that the charge +1": {"HSE06": 1.22, "r²SCAN": 1.24}, "at mid-gap, where HSE06 gives that the charge +1": {"HSE06": 2.16, "r²SCAN": 2.55}, "at the conduction edge, where HSE06 gives that the charge −1": {"HSE06": 2.36, "r²SCAN": 2.55}}}, "reaction_energy_at_mid-gap_eV": {"exchanging atoms with H₂ molecules": {"HSE06": 0.02, "HISS": 0.09, "r²SCAN": -0.24}}, "effect on the gap of 4H-SiC": {"bare, it has a deep level in the gap; with the passivant, it has a deep level in the gap": ["HSE06", "HISS", "TASK", "r²SCAN"]}, "lowest_held_charges_as_the_Fermi_level_rises_through_that_gap": {"bare": {"HSE06": ["+1", "0", "−1"], "HISS": ["+1", "0", "−1"], "TASK": ["+1", "0", "−1"], "r²SCAN": ["+1", "0"]}, "passivated": {"HSE06": ["+2", "0"], "HISS": ["+2", "+1", "0"], "TASK": ["+2", "0"], "r²SCAN": ["+2", "+1", "0"]}}, "charge_transition_levels_eV": {"bare": {"+1/0": {"HSE06": 2.97, "HISS": 3.45, "TASK": 2.66, "r²SCAN": 2.43}, "0/−1": {"HSE06": 3.06, "HISS": 3.54, "TASK": 2.7, "r²SCAN": 2.62}}, "passivated": {"+2/+1, which are never the lowest together in HSE06": {"HSE06": 1.17, "HISS": 1.45, "TASK": 0.66, "r²SCAN": 0.64}, "+2/0": {"HSE06": 1.1, "HISS": 1.49, "TASK": 0.63, "r²SCAN": 0.65}, "+1/0, which are never the lowest together in HSE06": {"HSE06": 1.02, "HISS": 1.54, "TASK": 0.59, "r²SCAN": 0.65}}}, "agreement_of_the_functionals": {"spread_of_the_binding_energy_at_mid-gap": "0.39 eV, or 17% of HSE06's binding energy", "all_give_the_reaction_with_the_elements_one_sign": false}, "bare_at_mid-gap_in_HSE06": [{"charge": "+1", "net_spin_moment_mu_B": 0, "atoms": [{"atom": "Sb284", "bonds_angstrom": {"C122": 2.063, "C121": 2.064, "C131": 2.068, "C151": 2.15}, "bond_angles_degrees": [105.3, 106.1, 106.6, 111.5, 112.1, 114.6], "iao_charge": 1.45}], "new_bonds_angstrom": {"C121–Sb284": 2.06, "C122–Sb284": 2.06, "C131–Sb284": 2.07, "C151–Sb284": 2.15}, "largest_move_of_a_host_atom_angstrom": {"within 5 Å": 0.23, "beyond": 0.08}, "included_correction_for_periodic_images_eV": 0.07}], "passivated_in_HSE06": [{"charge": "+2", "net_spin_moment_mu_B": 0, "atoms": [{"atom": "Sb284", "bonds_angstrom": {"C131": 2.047, "C121": 2.058, "C122": 2.062, "C151": 2.114}, "bond_angles_degrees": [107.3, 108.1, 108.7, 109.8, 111.4, 111.5], "iao_charge": 1.46}, {"atom": "H285", "bonds_angstrom": {"Si166": 1.474}, "iao_charge": -0.1}, {"atom": "Si166", "bonds_angstrom": {"H285": 1.474, "C159": 1.849, "C151": 1.869, "C152": 1.893}, "bond_angles_degrees": [105.8, 106.5, 106.9, 108.1, 112.5, 117.3], "iao_charge": 0.95, "iao_charge_in_the_clean_stack": 1.0}, {"atom": "C181", "bonds_angstrom": {"H182": 1.084, "C152": 1.704, "Si168": 1.829, "Si178": 1.849}, "bond_angles_degrees": [66.0, 66.6, 110.9, 111.5, 119.7, 123.0], "iao_charge": -0.67, "iao_charge_in_the_clean_stack": -0.79}], "new_bonds_angstrom": {"C121–Sb284": 2.06, "C122–Sb284": 2.06, "C131–Sb284": 2.05, "C151–Sb284": 2.11, "C152–C181": 1.7, "Si166–H285": 1.47}, "broken_bonds_angstrom": {"Si166–C181": 2.67}, "largest_move_of_a_host_atom_angstrom": {"within 5 Å": 0.72, "beyond": 0.13}, "included_correction_for_periodic_images_eV": 0.29}, {"charge": "+1", "net_spin_moment_mu_B": 1, "atoms": [{"atom": "Sb284", "bonds_angstrom": {"C131": 2.054, "C122": 2.06, "C121": 2.062, "C151": 2.115}, "bond_angles_degrees": [107.1, 107.2, 107.4, 110.5, 111.6, 112.8], "iao_charge": 1.46}, {"atom": "H285", "bonds_angstrom": {"Si166": 1.477}, "iao_charge": -0.09}, {"atom": "C181", "bonds_angstrom": {"H182": 1.086, "Si168": 1.9, "Si178": 1.96}, "bond_angles_degrees": [89.1, 133.0, 133.7], "iao_charge": -0.68, "iao_charge_in_the_clean_stack": -0.79}, {"atom": "Si166", "bonds_angstrom": {"H285": 1.477, "C152": 1.872, "C159": 1.878, "C151": 1.894}, "bond_angles_degrees": [106.7, 107.2, 107.8, 109.0, 112.7, 113.5], "iao_charge": 0.9, "iao_charge_in_the_clean_stack": 1.0}], "new_bonds_angstrom": {"C121–Sb284": 2.06, "C122–Sb284": 2.06, "C131–Sb284": 2.05, "C151–Sb284": 2.12, "Si166–H285": 1.48}, "broken_bonds_angstrom": {"Si166–C181": 2.95}, "largest_move_of_a_host_atom_angstrom": {"within 5 Å": 0.9, "beyond": 0.13}, "hirshfeld_spins": {"C181": 0.61}, "hyperfine_couplings_MHz": [{"atom": "C181", "isotope": "C-13", "isotropic": 87.6, "principal_values": [15.6, 19.1, 228.0]}, {"atom": "H182", "isotope": "H-1", "isotropic": -58.1, "principal_values": [-92.7, -56.4, -25.2]}, {"atom": "C152", "isotope": "C-13", "isotropic": 38.3, "principal_values": [33.3, 33.4, 48.3]}, {"atom": "Si168", "isotope": "Si-29", "isotropic": 35.8, "principal_values": [33.0, 35.6, 38.7]}], "localised_orbitals": [{"eV": -0.25, "spin": "up", "filling": 1.0, "share_on_the_near_atoms": 0.72, "largest_shares": {"C181": 0.45, "C152": 0.08}}, {"eV": 2.55, "spin": "down", "filling": 0.0, "share_on_the_near_atoms": 0.69, "largest_shares": {"C181": 0.4, "H182": 0.07, "Si178": 0.06}}], "included_correction_for_periodic_images_eV": 0.05}, {"charge": "0", "net_spin_moment_mu_B": 0, "atoms": [{"atom": "Sb284", "bonds_angstrom": {"C131": 2.057, "C122": 2.062, "C121": 2.065, "C151": 2.109}, "bond_angles_degrees": [106.7, 106.8, 107.2, 111.5, 111.8, 112.5], "iao_charge": 1.45}, {"atom": "H285", "bonds_angstrom": {"Si166": 1.473}, "iao_charge": -0.1}, {"atom": "Si166", "bonds_angstrom": {"H285": 1.473, "C152": 1.867, "C159": 1.879, "C151": 1.895}, "bond_angles_degrees": [105.3, 107.7, 107.9, 108.4, 112.7, 114.9], "iao_charge": 0.9, "iao_charge_in_the_clean_stack": 1.0}, {"atom": "C181", "bonds_angstrom": {"H182": 1.093, "Si211": 1.987, "Si168": 2.006, "Si178": 2.014}, "bond_angles_degrees": [82.6, 104.0, 107.1, 108.4, 109.1, 137.9], "iao_charge": -0.87, "iao_charge_in_the_clean_stack": -0.79}], "new_bonds_angstrom": {"C121–Sb284": 2.07, "C122–Sb284": 2.06, "C131–Sb284": 2.06, "C151–Sb284": 2.11, "Si166–H285": 1.47, "C181–Si211": 1.99}, "broken_bonds_angstrom": {"Si166–C181": 3.22}, "largest_move_of_a_host_atom_angstrom": {"within 5 Å": 1.15, "beyond": 0.38}, "included_correction_for_periodic_images_eV": -0.06, "near_atoms_angstrom": {"Si166": [-0.61, 0.61, 0.49], "C151": [0.75, -0.66, 0.15], "Sb284": [0.75, -0.65, -1.96], "H285": [-0.75, 0.65, 1.96], "C152": [-0.13, 2.22, -0.31], "C159": [-2.27, 0.09, -0.22], "Si167": [2.52, -0.11, 0.56], "Si137": [-0.14, 2.33, -2.11], "C121": [-1.09, -1.17, -2.72], "C122": [1.22, 1.2, -2.73], "Si168": [1.4, 2.87, 0.56], "H182": [-0.12, 2.36, 2.54], "Si178": [-1.17, 3.51, 0.56], "Si150": [-1.43, -2.88, -2.03], "Si139": [2.89, 1.63, -1.99], "O251": [-2.96, -1.41, 2.06], "C181": [0.15, 3.31, 2.06], "C131": [2.12, -1.98, -2.72], "O268": [-3.53, 1.13, 2.06], "Si141": [1.59, -3.66, -2.05], "Si147": [3.78, -1.39, -2.05], "Si211": [-0.14, 4.79, 3.36]}}], "hydrogen's_vibrations_in_r²SCAN": {"charge": "0", "stretches_with_only_that_bond's_atoms_moving_per_cm": [{"bond": "Si166–H285", "length_angstrom": 1.473, "with_H": {"harmonic": 2267, "anharmonic_fundamental": 2199}, "with_D": {"harmonic": 1631, "anharmonic_fundamental": 1596}}], "harmonic_modes_of_its_H_with_all_other_atoms_held_per_cm": [773, 837, 2233], "their_zero_point_energy_eV": {"H": 0.238, "D": 0.169}}, "higher_forms_with_the_passivant": {"charge +2": {"r²SCAN": [{"eV_higher": 1.31, "net_spin_moment_mu_B": 0, "new_bonds_angstrom": {"C121–Sb284": 2.07, "C122–Sb284": 2.06, "C131–Sb284": 2.07, "C151–Sb284": 2.2, "C159–H285": 1.12, "Si166–H285": 1.73}, "broken_bonds_angstrom": {"C159–Si166": 2.72}}, {"eV_higher": 1.42, "net_spin_moment_mu_B": 0, "new_bonds_angstrom": {"C121–Sb284": 2.08, "C122–Sb284": 2.07, "C131–Sb284": 2.07, "Si144–H285": 1.76, "C151–Sb284": 2.17, "C159–H285": 1.1}, "broken_bonds_angstrom": {"Si144–C159": 2.69}}, {"eV_higher": 1.48, "net_spin_moment_mu_B": 0, "new_bonds_angstrom": {"C121–Sb284": 2.06, "C122–Sb284": 2.06, "C131–Sb284": 2.07, "C151–Sb284": 2.2, "C151–H285": 1.13, "Si166–H285": 1.8}, "broken_bonds_angstrom": {"C151–Si166": 2.43}}, {"eV_higher": 2.11, "net_spin_moment_mu_B": 0, "new_bonds_angstrom": {"C121–Sb284": 2.09, "C121–H285": 1.11, "C122–Sb284": 2.06, "C131–Sb284": 2.06, "Si144–H285": 1.76, "Si150–H285": 1.8, "C151–Sb284": 2.15}}]}, "charge +1": {"r²SCAN": [{"eV_higher": 1.49, "net_spin_moment_mu_B": 1, "new_bonds_angstrom": {"C121–Sb284": 2.08, "C122–Sb284": 2.07, "C131–Sb284": 2.09, "C151–Sb284": 2.17, "C159–H285": 1.09, "Si166–H285": 1.82}, "broken_bonds_angstrom": {"C159–Si166": 2.87}}, {"eV_higher": 2.09, "net_spin_moment_mu_B": 1, "new_bonds_angstrom": {"C121–Sb284": 2.05, "C122–Sb284": 2.04, "C131–Sb284": 2.05, "C151–H285": 1.12, "Sb284–H285": 1.88}}, {"eV_higher": 2.51, "net_spin_moment_mu_B": 1, "new_bonds_angstrom": {"C121–Sb284": 2.08, "C122–Sb284": 2.09, "C131–Sb284": 2.09, "C151–Sb284": 2.18, "Sb284–H285": 2.06}}]}, "charge 0": {"r²SCAN": [{"eV_higher": 0.87, "net_spin_moment_mu_B": 0, "new_bonds_angstrom": {"C121–Sb284": 2.08, "C122–Sb284": 2.07, "C131–Sb284": 2.09, "C151–Sb284": 2.12, "Si166–H285": 1.51}}, {"eV_higher": 2.07, "net_spin_moment_mu_B": 0, "new_bonds_angstrom": {"C121–Sb284": 2.08, "C122–Sb284": 2.13, "C131–Sb284": 2.09, "C151–Sb284": 2.18, "Sb284–H285": 1.85}}, {"eV_higher": 2.38, "net_spin_moment_mu_B": 0, "new_bonds_angstrom": {"C121–Sb284": 2.1, "C122–Sb284": 2.08, "C131–Sb284": 2.09, "C151–H285": 1.1, "Sb284–H285": 1.95}}, {"eV_higher": 2.76, "net_spin_moment_mu_B": 0, "new_bonds_angstrom": {"C121–Sb284": 2.1, "C122–Sb284": 2.08, "C131–Sb284": 2.12, "C151–Sb284": 2.12, "C159–H285": 1.09}, "broken_bonds_angstrom": {"C159–Si166": 2.93}}]}}, "charges_tried_and_not_held_with_the_passivant": {"r²SCAN": {"−1": "the charge or a change of bonds went elsewhere in the stack", "−2": "the charge or a change of bonds went elsewhere in the stack"}}, "run_times": ["r²SCAN relaxation in our DFT code, 20 runs (283 to 284 atoms): 42 to 168 s each on 16 vCPUs (AMD EPYC).", "search of the defect's forms with the learned potential PET-MAD, 6 runs (283 to 284 atoms): 358 to 1,381 s each on 16 vCPUs (AMD EPYC).", "r²SCAN single point with a search for lower states in our DFT code, 4 runs (283 to 284 atoms): 96 to 129 s each on 16 vCPUs (AMD EPYC).", "r²SCAN rough single points on the proposed forms in our DFT code, 16 runs (283 to 284 atoms): 34 to 156 s each on 16 vCPUs (AMD EPYC, AMD EPYC 9755, Intel Xeon).", "r²SCAN relaxation in our DFT code, 47 runs (283 to 284 atoms): 10 to 34 s each on one H100.", "relaxations with a learned potential, and not DFT, 18 runs (283 to 284 atoms): 7 to 20 s each on one shared H100.", "r²SCAN single point with a search for lower states in our DFT code, 6 runs (283 to 284 atoms): 12 to 18 s each on one H100.", "HSE06 relaxation in our DFT code, 6 runs (283 to 284 atoms): 188 to 584 s each on 16 vCPUs (AMD EPYC).", "HSE06 single point with a search for lower states in our DFT code, 8 runs (283 to 284 atoms): 32 to 41 s each on one H100.", "HSE06 relaxation in our DFT code, 7 runs (283 to 284 atoms): 15 to 24 s each on one H100.", "HISS single point with a search for lower states in our DFT code, 6 runs (283 to 284 atoms): 46 to 58 s each on one H100.", "HISS single point with a search for lower states in our DFT code (283 atoms): 56 s on one H200.", "TASK single point with a search for lower states in our DFT code, 6 runs (283 to 284 atoms): 12 to 18 s each on one H100.", "TASK single point with a search for lower states in our DFT code (283 atoms): 86 s on 16 vCPUs (AMD EPYC).", "r²SCAN displacements of hydrogen in our DFT code (284 atoms): 519 s on 16 vCPUs (AMD EPYC 9755).", "HSE06 relaxation in our DFT code (284 atoms): 21 s on one H200.", "HSE06 single point with a search for lower states in our DFT code, 2 runs (284 atoms): 29 to 39 s each on one H200."]}